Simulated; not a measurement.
{"formula": "Sc6AuGa5", "space_group": "Cmmm", "property": "optical response and colour of a metal", "method": {"name": "r²SCAN", "program": "dft", "known_error": "In our tests on 21 metals, its reflectance near 633 nm missed the measured one by 4 percentage points in the median, but by 19 to 28 in copper, TiN and AuAl₂, and in an earlier test by 38 in VN."}, "notes": ["The spectrum is that of independent particles, without local fields or spin–orbit coupling. The free electrons' damping isn't calculated, but taken as 0.1 eV. The transitions between bands are smeared by 0.1 eV, and their lifetimes, which would smooth peaks and dips, are left out.", "A reflectance is a flat surface's at normal incidence, and the colour is that of its mirror reflection in daylight. They and ε are means over polarisations. The film is free-standing and has that mean ε, and the sunlight is AM1.5G. The sphere is far smaller than the wavelength, and a value for a range is a mean over photon energy.", "The lowest plasmon is taken as the first energy at which ε₁ rises through zero with an ε₂ under 2, or under 5 if that zero is sharp. The strongest peak of energy loss can lie far higher. Over 8 eV ε₁ often grazes zero, so the plasmon can be many eV wide, and another zero could have counted. Its energy hasn't been tested against measurement."], "values": {"unscreened_plasma_energy_of_free_electrons_eV": 2.87, "least_unscreened_plasma_energy_over_polarisations_eV": 2.5, "polarisation_of_plasmon_and_onset": "along c", "lowest_plasmon_eV": 13.96, "interband_onset_eV": null, "reflectance_percent": {"450 nm": 51, "550 nm": 55, "633 nm": 55, "650 nm": 55}, "permittivity_at_633_nm": {"ε1": 0.78, "ε2": 23}, "interband_ε2": {"0.5 eV": 27, "0.75 eV": 25, "1 eV": 30, "1.25 eV": 36, "1.5 eV": 30, "2 eV": 23, "3 eV": 15, "5 eV": 8.9}, "colour_CIELAB": {"L*": 79, "a*": 0, "b*": 3, "C*": 3}, "sunlight_absorbed_by_an_opaque_piece_percent": 44, "daylight_through_a_10_nm_film_percent": 22, "width_of_hyperbolic_range_eV": 0.0, "absorption_of_a_small_sphere_in_water_um2_per_um3": {"400 to 700 nm": 15, "700 to 1350 nm": 4.2}, "mean_interband_ε2_from_800_to_2500_nm": 30}, "structure": {"cell": {"a": 4.726, "b": 14.188, "c": 6.758}, "sites": [["Sc", "4k", 0, 0, 0.2527], ["Sc", "8n", 0, 0.3329, 0.2505], ["Au", "2b", 0.5, 0, 0], ["Ga", "2c", 0.5, 0, 0.5], ["Ga", "4i", 0, 0.1646, 0], ["Ga", "4j", 0, 0.1671, 0.5]], "relaxed_in": "r²SCAN", "starting_structure": "a calculated one from the Alexandria database"}, "ground_state": {"method": "r²SCAN", "program": "dft", "energy_above_hull_meV_per_atom": 48, "magnetic_order": "none"}, "notes_on_the_results": {"notes": ["The free electrons' plasma energy is 2.87 eV (2.9 along a, 2.5 along b and 3.1 along c). The plasmon is given for light polarised along c, where the crystal conducts best. That polarisation's ε₁ first rises through zero at 0.59 eV, but with an ε₂ of 33 that is too damped to count as a plasmon. The lowest zero that is sharp, or has little loss, is the plasmon at 13.96 eV.", "Up to 8 eV, the mean ε₂ of the transitions between bands has local peaks of 37 at 1.3 eV and 11 at 5.5 eV. For light polarised along c, the ε₂ of the transitions between bands is already over 1 at 0.3 eV, the lowest energy that is looked at, so no onset is given. A clear window, in which it stays under 1 just above the plasmon, is looked for only where the plasmon lies under 5 eV.", "At 633 nm, by axis, ε is 1.5 + 22i along a, −0.31 + 23i along b and 1.2 + 23i along c.", "The absorption of a small sphere of it in water has no strong, clear peak between 0.5 and 5 eV, but rises to 51 μm² per μm³ by 5 eV. The sphere's plasmon needs ε₁ near −3.5 and a small ε₂.", "From 4.56 eV to 5.06 eV, ε₁ is negative for one polarisation and positive for another, and that is the widest of several such stretches. But to count as hyperbolic it has to be larger in size than ε₂ in both, and no such range is 0.05 eV wide. Within that stretch it comes nearest at 4.76 eV, where ε is −0.30 + 8.8i along a, −0.05 + 8.7i along b and 0.94 + 8.4i along c."]}, "run_times": {"this_property": ["r²SCAN single point with independent-particle optics (12 atoms, 270 k-points, 135-point k-mesh for the optics, 172 bands, k·p interpolation between the k-points): 3.0 min on 4 vCPUs (Intel Xeon)."]}}